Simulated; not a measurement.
{"formula": "Sr6AsS4", "space_group": "Cmcm", "property": "magnetic ground state among collinear orders", "method": {"name": "r²SCAN+rVV10", "program": "dft", "known_error": "On metals with no moment on V to Ni or in an f shell in our tests, it told rightly whether a magnet has a net moment or is an antiferromagnet in 4 of 7, gave moments to 7 of 18 that have no magnetic order, and made weak magnets' moments several times too large. Its competing phases and elements may have used any of our builds. Put on one zero, their energies agreed within 0.13 meV per atom in nine of ten, but about one magnetic run in fifty ended in another state."}, "notes": ["The moments are spins alone, and a site's is that within a sphere whose radius is about 0.4 of its atom's shortest bond.", "A label such as Sr2 counts that element's sites, in the structure's order.", "The polarisation is averaged over about 0.1 eV.", "r²SCAN+rVV10 can give a metal moments that are too large, or that the real one lacks, and can choose the wrong order."], "caution": "Some of these results are doubtful; see the notes after them.", "values": {"magnetic_order": "ferromagnetic", "kind_of_order_is_decided_in_this_method": false, "net_moment_μB_per_formula_unit": 0.99, "magnetisation_T": 0.036, "site_moments_μB": {"Sr2": 0.07, "Sr4": 0.05}, "spin_polarisation_at_fermi_level_percent": 21, "list_of_orders": [{"order": "parallel spins", "energy_meV_per_magnetic_atom": 0}, {"order": "no moments", "energy_meV_per_magnetic_atom": 90}]}, "structure": {"cell": {"a": 4.3, "b": 13.972, "c": 21.493}, "sites": [["Sr", "4a", 0, 0, 0], ["Sr", "4c", 0, 0.1776, 0.25], ["Sr", "8f", 0, 0.2731, 0.5855], ["Sr", "8f", 0, 0.4545, 0.1667], ["As", "4c", 0, 0.8408, 0.25], ["S", "8f", 0, 0.0926, 0.123], ["S", "8f", 0, 0.3622, 0.0426]], "relaxed_in": "r²SCAN+rVV10", "starting_structure": "a calculated one from the Alexandria database"}, "ground_state": {"method": "r²SCAN+rVV10", "program": "dft", "energy_above_hull_meV_per_atom": 47}, "notes_on_the_results": {"notes": ["By their coarse meshes of k-points, the list's energies can be several meV off.", "The magnetic order is undecided, since a rougher run with opposed spins, which are slight within the atomic spheres, ended near or below parallel spins and wasn't followed up. The values are for the lowest of the other states.", "No state is clearly lower than this one, of those found from eight collinear starts. The list's distances and energies, per magnetic atom, are from rougher runs with fewer k-points, on the structure relaxed from parallel spins. With the two compared states relaxed and with the full k-points, the best other state lies 86 meV per magnetic atom higher. Most of the moment lies outside the spheres of the atoms that count as magnetic, so these energies aren't couplings between those atoms' spins. One rougher run, whose opposed spins are slight within the atomic spheres, ended 1.3 meV per magnetic atom below parallel spins, and isn't counted among the other states. So parallel spins may lead by less or not at all. The atoms that count as magnetic here are half of the Sr.", "It isn't a half-metal: the majority spin has a gap of 0.06 eV, but the bands that touch have opposite spins.", "The ground state's bands, in r²SCAN+rVV10, touch or overlap only slightly, and that functional can close a real gap."]}}